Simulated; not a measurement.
{"series": "Core levels after adsorption of the compounds MF6 on Ir(111), with a quarter layer of O in fcc hollows (2×2)", "what_changes": "the central atom M", "about": "These values are gathered from the members' own records, and the series may have further members that aren't given here. A pair of members is compared in the methods that have both. The methods disagree on it if two put it in opposite orders, each by more than any stated margin, and it's otherwise too close to tell if one is within that margin. Signs are counted likewise. A percentage is null where the mean size is within the margin. Agreement between methods doesn't show that they're right.", "quantities": [{"quantity": "shift of the named atom's line from the free molecule's, in eV", "methods_and_checks": ["Plane-wave PAW DFT in VASP 6.6.1, as the difference of total energies with and without a core hole, corrected on a surface for the hole's periodic images. Each functional takes the same structure, which r²SCAN+rVV10 in our DFT code relaxed, mostly from a learned potential's proposal. Each element's binding energies are tied to one measured line, so the functionals' agreement on their size shows little, and it's their changes between members that test them. The runs have a frozen core, and on our test molecules r²SCAN's 2p shifts of Al, Si, P and S were on average 6 to 7% larger than all-electron PySCF's, by up to 0.6 eV, and some metals' were off by as large a share or more. A small shift whose initial- and final-state parts nearly cancel can be off by a larger one. A member with unlike atoms of an element gives the sort that its note names. Unless the quantity names an element, that atom can be of another element from one member to the next, as the one that binds comes first. Outside metals each face has its own zero, its vacuum level, so a change of binding energy between faces includes that of their potentials, and spectra wouldn't show it as it stands. Members can differ in their site and coverage, and their own records have the known errors."], "members": [{"member": "MoF6", "note": "3d5/2 of Mo in MoF6, bonded to 6 F, and to O of the surface; counted from free MoF6's Mo bonded to 6 F; its own record has a doubt; its sort is unchecked against measurements", "r²SCAN": -6.2, "RPBE": -6.01, "PBEsol": -5.8}, {"member": "WF6", "note": "4f7/2 of W in WF6, bonded to 6 F, and to O of the surface; counted from free WF6's W bonded to 6 F; its own record has a doubt; its sort is unchecked against measurements", "r²SCAN": -5.32, "RPBE": -5.16, "PBEsol": -5.0}], "agreement": {"margin": 0.1, "all methods": {"on_each_member's_sign": {"agree": 2, "disagree": 0}, "on_each_pair's_order": {"agree": 1, "disagree": 0}}, "RPBE against r²SCAN": {"on_each_member's_sign": {"agree": 2, "disagree": 0}, "on_each_pair's_order": {"agree": 1, "disagree": 0}, "mean_difference": 0.175, "mean_absolute_difference_as_percent_of_the_mean_size": 3.0, "mean_absolute_difference_in_changes_between_members_as_percent_of_their_mean_size": 3.4}, "PBEsol against r²SCAN": {"on_each_member's_sign": {"agree": 2, "disagree": 0}, "on_each_pair's_order": {"agree": 1, "disagree": 0}, "mean_difference": 0.36, "mean_absolute_difference_as_percent_of_the_mean_size": 6.3, "mean_absolute_difference_in_changes_between_members_as_percent_of_their_mean_size": 9.1}}}, {"quantity": "F 1s binding energy from the Fermi level, in eV", "methods_and_checks": ["Plane-wave PAW DFT in VASP 6.6.1, as the difference of total energies with and without a core hole, corrected on a surface for the hole's periodic images. Each functional takes the same structure, which r²SCAN+rVV10 in our DFT code relaxed, mostly from a learned potential's proposal. Each element's binding energies are tied to one measured line, so the functionals' agreement on their size shows little, and it's their changes between members that test them. The runs have a frozen core, and on our test molecules r²SCAN's 2p shifts of Al, Si, P and S were on average 6 to 7% larger than all-electron PySCF's, by up to 0.6 eV, and some metals' were off by as large a share or more. A small shift whose initial- and final-state parts nearly cancel can be off by a larger one. A member with unlike atoms of an element gives the sort that its note names. Unless the quantity names an element, that atom can be of another element from one member to the next, as the one that binds comes first. Outside metals each face has its own zero, its vacuum level, so a change of binding energy between faces includes that of their potentials, and spectra wouldn't show it as it stands. Members can differ in their site and coverage, and their own records have the known errors."], "members": [{"member": "MoF6", "note": "1s of F in MoF6, bonded to Mo, and to Ir of the surface; its own record has a doubt; its sort is unchecked against measurements", "r²SCAN": 682.85, "RPBE": 682.86, "PBEsol": 683.01}, {"member": "WF6", "note": "1s of F in WF6, bonded to W, and to Ir of the surface; its own record has a doubt; its sort is unchecked against measurements", "r²SCAN": 683.11, "RPBE": 683.13, "PBEsol": 683.25}], "agreement": {"margin": 0.1, "all methods": {"on_each_member's_sign": {"agree": 2, "disagree": 0}, "on_each_pair's_order": {"agree": 1, "disagree": 0}}, "RPBE against r²SCAN": {"on_each_member's_sign": {"agree": 2, "disagree": 0}, "on_each_pair's_order": {"agree": 1, "disagree": 0}, "mean_difference": 0.015, "mean_absolute_difference_as_percent_of_the_mean_size": 0.0, "mean_absolute_difference_in_changes_between_members_as_percent_of_their_mean_size": 3.8}, "PBEsol against r²SCAN": {"on_each_member's_sign": {"agree": 2, "disagree": 0}, "on_each_pair's_order": {"agree": 1, "disagree": 0}, "mean_difference": 0.15, "mean_absolute_difference_as_percent_of_the_mean_size": 0.0, "mean_absolute_difference_in_changes_between_members_as_percent_of_their_mean_size": 7.7}}}, {"quantity": "shift from the substrate's own line, of a surface atom that the species has changed, in eV", "methods_and_checks": ["Plane-wave PAW DFT in VASP 6.6.1, as the difference of total energies with and without a core hole, corrected on a surface for the hole's periodic images. Each functional takes the same structure, which r²SCAN+rVV10 in our DFT code relaxed, mostly from a learned potential's proposal. Each element's binding energies are tied to one measured line, so the functionals' agreement on their size shows little, and it's their changes between members that test them. The runs have a frozen core, and on our test molecules r²SCAN's 2p shifts of Al, Si, P and S were on average 6 to 7% larger than all-electron PySCF's, by up to 0.6 eV, and some metals' were off by as large a share or more. A small shift whose initial- and final-state parts nearly cancel can be off by a larger one. A member with unlike atoms of an element gives the sort that its note names. Unless the quantity names an element, that atom can be of another element from one member to the next, as the one that binds comes first. Outside metals each face has its own zero, its vacuum level, so a change of binding energy between faces includes that of their potentials, and spectra wouldn't show it as it stands. Members can differ in their site and coverage, and their own records have the known errors."], "members": [{"member": "MoF6", "note": "4f7/2 of surface Ir bonded to 9 Ir, and to F of the species; its own record has a doubt; its sort is unchecked against measurements", "r²SCAN": -0.15, "RPBE": -0.15, "PBEsol": -0.14}, {"member": "WF6", "note": "4f7/2 of surface Ir bonded to 9 Ir, and to F of the species; its own record has a doubt; its sort is unchecked against measurements", "r²SCAN": -0.18, "RPBE": -0.18, "PBEsol": -0.16}], "agreement": {"margin": 0.1, "all methods": {"on_each_member's_sign": {"agree": 2, "disagree": 0}, "on_each_pair's_order": {"agree": 0, "disagree": 0, "too_close_to_tell": 1}}, "RPBE against r²SCAN": {"on_each_member's_sign": {"agree": 2, "disagree": 0}, "on_each_pair's_order": {"agree": 0, "disagree": 0, "too_close_to_tell": 1}, "mean_difference": 0.0, "mean_absolute_difference_as_percent_of_the_mean_size": 0.0, "mean_absolute_difference_in_changes_between_members_as_percent_of_their_mean_size": null}, "PBEsol against r²SCAN": {"on_each_member's_sign": {"agree": 2, "disagree": 0}, "on_each_pair's_order": {"agree": 0, "disagree": 0, "too_close_to_tell": 1}, "mean_difference": 0.015, "mean_absolute_difference_as_percent_of_the_mean_size": 9.1, "mean_absolute_difference_in_changes_between_members_as_percent_of_their_mean_size": null}}}]}